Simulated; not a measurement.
{"formula": "Ca2Rh5ZnAs2", "space_group": "P4/mbm", "property": "relaxed structure and formation energy", "method": {"name": "r²SCAN", "program": "dft", "known_error": "On compounds other than oxides and halides in our tests, it missed measured formation enthalpies by 0.06 eV per atom and volumes by 1.6% on average. Its competing phases and elements may have used any of our builds. Put on one zero, their energies agreed within 0.13 meV per atom in nine of ten, but about one magnetic run in fifty ended in another state."}, "notes": ["A learned potential took the relaxation's first steps, and DFT finished it. No distortion of lower symmetry was looked for, except any that an order of spins or orbitals brings, so the crystal may be unstable against one.", "The hull is built from a list of measured and predicted phases of these elements, in the same method. Most of those were relaxed by a learned potential and then loosely by DFT, which in a few left the potential's cell as it was.", "In our tests the cohesive energies of 22 transition metals missed by 0.4 eV per atom on average, and a compound carries its elements' errors in proportion.", "The states at the Fermi level are averaged over about 0.1 eV.", "A label such as Rh1 counts that element's sites, in the structure's order.", "Our list of phases has no other structure of this formula, so none was compared."], "structure": {"cell": {"a": 9.752, "c": 3.457}, "sites": [["Ca", "4g", 0.1717, 0.6717, 0], ["Rh", "2c", 0, 0.5, 0.5], ["Rh", "8j", 0.0673, 0.2056, 0.5], ["Zn", "2a", 0, 0, 0], ["As", "4g", 0.3712, 0.8712, 0]], "relaxed_in": "r²SCAN", "before_relaxation": {"source": "a calculated one from the Alexandria database", "space_group": "P4/mbm", "cell": {"a": 9.825, "c": 3.498}, "sites": [["Ca", "4g", 0.172, 0.672, 0], ["Rh", "2c", 0, 0.5, 0.5], ["Rh", "8j", 0.0673, 0.2054, 0.5], ["Zn", "2a", 0, 0, 0], ["As", "4g", 0.3717, 0.8717, 0]]}}, "values": {"formation_energy_eV_per_atom": -0.643, "energy_above_hull_meV_per_atom": 71, "cohesive_energy_eV_per_atom": 4.5, "band_gap_eV": 0.0, "states_at_fermi_level_per_eV_per_atom": 0.26, "unenhanced_sommerfeld_coefficient_mJ_per_K2_per_mol_of_atoms": 0.62, "density_g_per_cm3": 8.18, "volume_Å3_per_atom": 16.44, "magnetic_order": "none", "dimensions_of_bonding": 3, "is_polar": false, "nearest_neighbours_Å": {"Rh–As": 2.44, "Rh–Zn": 2.73, "Ca–As": 2.75}, "neighbours": {"Ca": "3 As (1 at 2.75 and 2 at 2.96 Å) and 10 Rh (2 at 2.93, 4 at 3.10 and 4 at 3.14 Å)", "Rh1": "4 As at 2.48 Å, 4 Ca at 2.93 Å and 4 Rh at 2.94 Å", "Rh2": "2 As at 2.44 Å (90° apart), 2 Zn at 2.73 Å, 4 Rh (1 at 2.94, 2 at 2.98 and 1 at 3.13 Å) and 4 Ca (2 at 3.10 and 2 at 3.14 Å)", "Zn": "8 Rh at 2.73 Å [cube]", "As": "6 Rh (4 at 2.44 and 2 at 2.48 Å) and 3 Ca (1 at 2.75 and 2 at 2.96 Å)"}, "shortest_distances_of_other_pairs_Å": {"Ca–Ca": 3.46, "Zn–Zn": 3.46, "Ca–Zn": 3.61}, "lowest_mixture_of_other_formulas": [{"formula": "Ca5Rh19As12", "space_group": "P-62m", "share_of_atoms": 0.436, "formation_energy_eV_per_atom": -0.804, "structure_is_by_analogy": true}, {"formula": "RhZn", "space_group": "Pm-3m", "share_of_atoms": 0.2, "formation_energy_eV_per_atom": -0.436, "structure_is_from": "the Materials Project"}, {"formula": "Ca3Rh2As2", "space_group": "Pbcm", "share_of_atoms": 0.191, "formation_energy_eV_per_atom": -1.043, "structure_is_from": "Alexandria"}, {"formula": "CaRh2", "space_group": "P6_3/mmc", "share_of_atoms": 0.173, "formation_energy_eV_per_atom": -0.448, "structure_is_by_analogy": true}], "energy_above_that_mixture_meV_per_atom": 71}, "notes_on_the_results": {"notes": ["Through its 3 As, Ca shares edges with 1 Ca and 2 Rh, and corners with 4 Ca (Ca–As–Ca 127°) and 14 Rh. Through its 4 As, Rh1 shares edges with 4 Ca and 6 Rh, and corners with 4 Ca and 8 Rh (Rh–As–Rh 135°). Through its 2 As, Rh2 shares edges with 2 Rh, and corners with 6 Ca and 6 Rh (Rh–As–Rh 90 to 146°). That count leaves out Zn.", "The formation energy is relative to fcc Ca, fcc Rh, hcp Zn and black As (not its usual form).", "No lower state came from starting with parallel spins.", "Its electrons could fill whole bands, but these overlap the next by at least 1.44 eV."]}, "run_times": {"relaxation_and_ground_state": ["The learned potential PET-MAD, first guess at the structure, which DFT may not use (20 atoms): 16 s on 4 vCPUs (Intel Xeon).", "r²SCAN single point, 2 runs (20 atoms): 26 s (108 k-points, light settings) and 39 s (32 k-points, spin-polarised) on 4 vCPUs (Intel Xeon).", "r²SCAN single point, 3 runs (20 atoms): from 14 s to 20 s (both of those: 108 k-points, spin-polarised, light settings) on 16 vCPUs (Intel Xeon), summing to 50 s.", "r²SCAN relaxation, 2 runs (20 atoms): 18 s (112 k-points, 6 steps) and 38 s (288 k-points, 4 steps) on 16 vCPUs (Intel Xeon).", "r²SCAN single point with band energies (20 atoms, 144 k-points, bands at 96 k-points): 15 s on 16 vCPUs (AMD EPYC).", "Together these used 38 vCPU-minutes."]}}